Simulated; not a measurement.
{"formula": "YMgCuAu", "space_group": "F-43m", "property": "optical response and colour of a metal", "method": {"name": "r²SCAN", "program": "dft", "known_error": "In our tests on 21 metals, its reflectance near 633 nm missed the measured one by 4 percentage points in the median, but by 19 to 28 in copper, TiN and AuAl₂, and in an earlier test by 38 in VN."}, "notes": ["The spectrum is that of independent particles, without local fields or spin–orbit coupling. The free electrons' damping isn't calculated, but taken as 0.1 eV. The transitions between bands are smeared by 0.1 eV, and their lifetimes, which would smooth peaks and dips, are left out.", "A reflectance is a flat surface's at normal incidence, and the colour is that of its mirror reflection in daylight. They and ε are means over polarisations. The film is free-standing and has that mean ε, and the sunlight is AM1.5G. The sphere is far smaller than the wavelength, and a value for a range is a mean over photon energy. The dip is the lowest clear local minimum from 390 to 750 nm, and its place is only rough.", "r²SCAN puts the filled d bands of Cu and Au too high, so any transitions from them begin too low, in a true metal by some tenths of an eV.", "The lowest plasmon is taken as the first energy at which ε₁ rises through zero with an ε₂ under 2, or under 5 if that zero is sharp. The strongest peak of energy loss can lie far higher. Over 8 eV ε₁ often grazes zero, so the plasmon can be many eV wide, and another zero could have counted. Its energy hasn't been tested against measurement."], "values": {"unscreened_plasma_energy_of_free_electrons_eV": 5.85, "lowest_plasmon_eV": 12.01, "interband_onset_eV": null, "reflectance_percent": {"450 nm": 28, "550 nm": 56, "633 nm": 72, "650 nm": 74}, "permittivity_at_633_nm": {"ε1": -8.6, "ε2": 5.6}, "dip_in_reflectance": {"wavelength_nm": 480, "reflectance_percent": 25}, "interband_ε2": {"0.5 eV": 79, "0.75 eV": 44, "1 eV": 20, "1.25 eV": 11, "1.5 eV": 7.9, "2 eV": 4.9, "3 eV": 9.7, "5 eV": 6.1}, "plasmonic_quality_−ε1/ε2_at_633_nm": 1.5, "colour_CIELAB": {"L*": 79, "a*": 7, "b*": 32, "C*": 33}, "sunlight_absorbed_by_an_opaque_piece_percent": 30, "daylight_through_a_10_nm_film_percent": 59, "absorption_of_a_small_sphere_in_water_um2_per_um3": {"400 to 700 nm": 32, "700 to 1350 nm": 3.7}, "mean_interband_ε2_from_800_to_2500_nm": 28}, "structure": {"cell": {"a": 6.77}, "sites": [["Y", "4a", 0, 0, 0], ["Mg", "4b", 0.5, 0.5, 0.5], ["Cu", "4c", 0.25, 0.25, 0.25], ["Au", "4d", 0.75, 0.75, 0.75]], "relaxed_in": "r²SCAN", "starting_structure": "a calculated one from the Alexandria database"}, "ground_state": {"method": "r²SCAN", "program": "dft", "energy_above_hull_meV_per_atom": 74, "magnetic_order": "none"}, "notes_on_the_results": {"notes": ["The mean ε₁ first rises through zero at 2.53 eV, but with an ε₂ of 4.1 that is too damped to count as a plasmon. With such a loss a zero counts only if its width is under a fifth of its energy, and this one's width is 0.51 eV. The lowest zero that is sharp, or has little loss, is the plasmon at 12.01 eV.", "Up to 8 eV, the mean ε₂ of the transitions between bands has local peaks of 11 at 3.2 eV and 7.1 at 5.3 eV. It is already over 1 at 0.3 eV, the lowest energy that is looked at, so no onset is given. A clear window, in which it stays under 1 just above the plasmon, is looked for only where the plasmon lies under 5 eV.", "Between 0.5 and 5 eV, a small sphere of it in water absorbs with its most prominent peak at 2.36 eV, where its cross-section for each volume is 60 μm² per μm³ and ε is −2.8 + 4.1i. The sphere's plasmon needs ε₁ near −3.5 and a small ε₂."]}, "run_times": {"this_property": ["r²SCAN single point with independent-particle optics (4 atoms, 9×9×9 k-mesh, 60 bands, k·p interpolation between the k-points): 24 s on 4 vCPUs (AMD EPYC)."]}}